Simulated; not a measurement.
{"formula": "Na2AuSbCl6", "space_group": "P1", "property": "electric field gradients and quadrupole couplings", "method": {"name": "r²SCAN+rVV10", "program": "dft", "known_error": "These runs use's own PAW data, which differ from the ground state's."}, "notes": ["The gradients are for atoms at rest. Vzz is the tensor's principal value of largest size. A coupling is the size of eQVzz/h, for the isotope's tabulated quadrupole moment Q (Stone, IAEA, INDC(NDS)-0833, 2021). A site's number counts its element's sites in the structure's order.", "Spin–orbit coupling is left out, which can move the gradients at and beside Au and Sb. In our tests it moved some heavy elements' by next to nothing, and Bi's in Bi₂Se₃ by over half.", "The remaining notes are on the crystal's structure and ground state.", "In our tests on compounds of Rh, Ir, Pd, Pt or Au with oxygen or a halogen, the gap in r²SCAN+rVV10 was typically 30 to 50% narrower than HSE06's, which may itself be too wide.", "With spin–orbit coupling a gap in r²SCAN+rVV10 is usually too narrow, so it needn't be nearer the real one than the gap without."], "caution": "Some of these results are doubtful; see the notes after them.", "structure": {"cell": {"a": 6.779, "b": 6.949, "c": 7.496, "alpha": 116.33, "beta": 88.87, "gamma": 120.83}, "sites": [["Na", "1a", 0, 0, 0], ["Na", "1a", 0.4943, 0.0282, 0.5429], ["Au", "1a", 0.608, 0.3977, 0.2826], ["Sb", "1a", 0.2042, 0.3932, 0.5858], ["Cl", "1a", 0.0908, 0.9218, 0.3314], ["Cl", "1a", 0.289, 0.8617, 0.809], ["Cl", "1a", 0.3847, 0.5475, 0.2557], ["Cl", "1a", 0.5654, 0.5063, 0.8025], ["Cl", "1a", 0.7737, 0.1846, 0.2922], ["Cl", "1a", 0.9379, 0.2326, 0.7874]], "relaxed_in": "r²SCAN+rVV10", "starting_structure": "a calculated one from the Alexandria database"}, "values": {"sites": {"Na1": {"Vzz_1e21_V_per_m2": -0.35, "asymmetry": 0.69, "isotope": "23Na", "quadrupole_coupling_size_MHz": 0.868, "highest_NQR_line_MHz": 0.467}, "Na2": {"Vzz_1e21_V_per_m2": -0.179, "asymmetry": 0.33, "isotope": "23Na", "quadrupole_coupling_size_MHz": 0.451, "highest_NQR_line_MHz": 0.23}, "Au": {"Vzz_1e21_V_per_m2": -36.4, "asymmetry": 0.29, "Vzz_axis": "towards a neighbouring Cl", "isotope": "197Au", "quadrupole_coupling_size_MHz": 481, "highest_NQR_line_MHz": 244}, "Sb": {"Vzz_1e21_V_per_m2": 5.96, "asymmetry": 0.88, "isotope": "121Sb", "quadrupole_coupling_size_MHz": 78.2, "highest_NQR_line_MHz": 21.1}, "Cl1": {"Vzz_1e21_V_per_m2": 10.3, "asymmetry": 0.3, "isotope": "35Cl", "quadrupole_coupling_size_MHz": 20.4, "highest_NQR_line_MHz": 10.3}, "Cl2": {"Vzz_1e21_V_per_m2": 9.88, "asymmetry": 0.26, "isotope": "35Cl", "quadrupole_coupling_size_MHz": 19.5, "highest_NQR_line_MHz": 9.87}, "Cl3": {"Vzz_1e21_V_per_m2": 16.0, "asymmetry": 0.06, "isotope": "35Cl", "quadrupole_coupling_size_MHz": 31.6, "highest_NQR_line_MHz": 15.8}, "Cl4": {"Vzz_1e21_V_per_m2": 14.7, "asymmetry": 0.22, "isotope": "35Cl", "quadrupole_coupling_size_MHz": 29.0, "highest_NQR_line_MHz": 14.6}, "Cl5": {"Vzz_1e21_V_per_m2": 15.3, "asymmetry": 0.24, "isotope": "35Cl", "quadrupole_coupling_size_MHz": 30.2, "highest_NQR_line_MHz": 15.2}, "Cl6": {"Vzz_1e21_V_per_m2": 16.9, "asymmetry": 0.22, "isotope": "35Cl", "quadrupole_coupling_size_MHz": 33.4, "highest_NQR_line_MHz": 16.8}}}, "ground_state": {"method": "r²SCAN+rVV10", "program": "dft", "energy_above_hull_meV_per_atom": 68, "magnetic_order": "none"}, "notes_on_the_results": {"notes": ["By Löwdin's projections in the DFT code, Au's d orbitals hold 9.71 electrons, and dxy + dx²−y² − (dxz + dyz)/2 − dz² is +0.25, with z along the axis of Vzz. These counts move charge from anions to cations, so they compare only between sites with like neighbours, and to about 0.03 electron. A positive imbalance makes Vzz more positive, but uneven p orbitals, which aren't counted, often outweigh it.", "The gradient at Au is less sure than the known error says. Those of linear gold(I) were 11 to 38% too small, and those of square-planar gold(III) up to 1.9 mm/s off, most of all where the measured one is near zero.", "Where the asymmetry is near 1, Vzz's sign and axis say little."]}, "run_times": {"this_property": ["r²SCAN+rVV10 single point with electric field gradients (10 atoms, 168 k-points): 62 s on 4 vCPUs (Intel Xeon).", "r²SCAN+rVV10 single point (10 atoms, 168 k-points): 25 s on 16 vCPUs (Intel Xeon).", "Together these used 11 vCPU-minutes."]}}